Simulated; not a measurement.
{"formula": "La2PtO4", "space_group": "Cmce", "property": "infrared spectrum", "method": {"name": "r²SCAN, from the harmonic vibrations at Γ and the Born charges", "program": "dft", "known_error": "In our tests of r²SCAN on 200 measured infrared and Raman lines of 41 crystals, half of the frequencies were within 1.6% and nine in ten within 7%, soft ones worst, but no intensity was compared with a measurement."}, "notes": ["By symmetry, the optical modes are 4Ag + 5B1g + 4B2g + 5B3g, seen in Raman spectra alone; 7B1u + 6B2u + 4B3u, seen in infrared spectra alone; and 4Au, seen in neither.", "Only a few kinds of bond are examined in naming a mode's motion, so it may also stretch others.", "The lines are at their harmonic, transverse frequencies. Stability away from Γ wasn't calculated. Intensities are areas, averaged over directions and for a mole of the formula as it's written. A relative one has the largest as 100, and is null where symmetry forbids the line. Brackets give the direction of the field that is absorbed. Only the main shares of the kinetic energy are given.", "The values leave out spin–orbit coupling.", "The remaining notes are on the crystal's structure and ground state.", "With spin–orbit coupling a gap in r²SCAN is usually too narrow, so it needn't be nearer the real one than the gap without."], "caution": "Some of these results are doubtful; see the notes after them.", "values": {"infrared_active_lines": 17, "strongest_line_cm-1": 317, "its_intensity_km_per_mol": 1211, "total_intensity_km_per_mol": 5871, "highest_polar_longitudinal_frequency_cm-1": 585, "lines": [{"frequency_cm-1": 73, "symmetry": "B1u (∥ c)", "relative_intensity": 4, "raman_active": false, "kinetic_energy": "Pt 47%, La 42%"}, {"frequency_cm-1": 74, "symmetry": "B3u (∥ a)", "relative_intensity": 1, "raman_active": false, "kinetic_energy": "Pt 64%, La 31%"}, {"frequency_cm-1": 76, "symmetry": "B2u (∥ b)", "relative_intensity": 4, "raman_active": false, "kinetic_energy": "Pt 51%, La 38%"}, {"frequency_cm-1": 110, "symmetry": "B1g", "relative_intensity": null, "raman_active": true, "kinetic_energy": "La 90%"}, {"frequency_cm-1": 111, "symmetry": "B1u (∥ c)", "relative_intensity": 0, "raman_active": false, "kinetic_energy": "La 72%, Pt 23%"}, {"frequency_cm-1": 118, "symmetry": "B2g", "relative_intensity": null, "raman_active": true, "kinetic_energy": "La 93%"}, {"frequency_cm-1": 120, "symmetry": "Au", "relative_intensity": null, "raman_active": false, "kinetic_energy": "Pt 64%, La 32%"}, {"frequency_cm-1": 125, "symmetry": "Au", "relative_intensity": null, "raman_active": false, "kinetic_energy": "La 59%, Pt 36%"}, {"frequency_cm-1": 128, "symmetry": "B1g", "relative_intensity": null, "raman_active": true, "kinetic_energy": "La 98%"}, {"frequency_cm-1": 153, "symmetry": "B3g", "relative_intensity": null, "raman_active": true, "kinetic_energy": "La 99%"}, {"frequency_cm-1": 157, "symmetry": "B2u (∥ b)", "relative_intensity": 0, "raman_active": false, "kinetic_energy": "Pt 79%, La 17%"}, {"frequency_cm-1": 180, "symmetry": "B1u (∥ c)", "relative_intensity": 2, "raman_active": false, "kinetic_energy": "Pt 78%, La 20%"}, {"frequency_cm-1": 200, "symmetry": "B2g", "relative_intensity": null, "raman_active": true, "kinetic_energy": "La 81%, O 19%"}, {"frequency_cm-1": 211, "symmetry": "Ag", "relative_intensity": null, "raman_active": true, "kinetic_energy": "La 84%, O 16%"}, {"frequency_cm-1": 213, "symmetry": "B1g", "relative_intensity": null, "raman_active": true, "kinetic_energy": "O 92%"}, {"frequency_cm-1": 216, "symmetry": "B2u (∥ b)", "relative_intensity": 2, "raman_active": false, "kinetic_energy": "La 82%, Pt 18%"}, {"frequency_cm-1": 222, "symmetry": "B2g", "relative_intensity": null, "raman_active": true, "kinetic_energy": "O 75%, La 25%"}, {"frequency_cm-1": 232, "symmetry": "B3u (∥ a)", "relative_intensity": 57, "raman_active": false, "kinetic_energy": "O 87%"}, {"frequency_cm-1": 240, "symmetry": "Au", "relative_intensity": null, "raman_active": false, "kinetic_energy": "O 91%"}, {"frequency_cm-1": 280, "symmetry": "B1u (∥ c)", "relative_intensity": 5, "raman_active": false, "kinetic_energy": "O 96%"}, {"frequency_cm-1": 285, "symmetry": "Ag", "relative_intensity": null, "raman_active": true, "kinetic_energy": "O 99%"}, {"frequency_cm-1": 287, "symmetry": "B1g", "relative_intensity": null, "raman_active": true, "kinetic_energy": "O 97%"}, {"frequency_cm-1": 292, "symmetry": "B3u (∥ a)", "relative_intensity": 3, "raman_active": false, "kinetic_energy": "O 99%"}, {"frequency_cm-1": 294, "symmetry": "B3g", "relative_intensity": null, "raman_active": true, "kinetic_energy": "O 100%"}, {"frequency_cm-1": 317, "symmetry": "B2u (∥ b)", "relative_intensity": 100, "raman_active": false, "kinetic_energy": "O 89%"}, {"frequency_cm-1": 319, "symmetry": "B1u (∥ c)", "relative_intensity": 97, "raman_active": false, "kinetic_energy": "O 90%"}, {"frequency_cm-1": 319, "symmetry": "Ag", "relative_intensity": null, "raman_active": true, "kinetic_energy": "O 84%, La 16%"}, {"frequency_cm-1": 394, "symmetry": "B1u (∥ c)", "relative_intensity": 0, "raman_active": false, "kinetic_energy": "O 93%"}, {"frequency_cm-1": 394, "symmetry": "B2u (∥ b)", "relative_intensity": 0, "raman_active": false, "kinetic_energy": "O 93%"}, {"frequency_cm-1": 397, "symmetry": "B3g", "relative_intensity": null, "raman_active": true, "kinetic_energy": "O 100%"}, {"frequency_cm-1": 448, "symmetry": "B1g", "relative_intensity": null, "raman_active": true, "kinetic_energy": "O 100%"}, {"frequency_cm-1": 449, "symmetry": "B2g", "relative_intensity": null, "raman_active": true, "kinetic_energy": "O 99%"}, {"frequency_cm-1": 459, "symmetry": "B3u (∥ a)", "relative_intensity": 51, "raman_active": false, "kinetic_energy": "O 97%"}, {"frequency_cm-1": 505, "symmetry": "B2u (∥ b)", "relative_intensity": 79, "raman_active": false, "kinetic_energy": "O 91%", "motion": "stretches Pt–O"}, {"frequency_cm-1": 505, "symmetry": "B1u (∥ c)", "relative_intensity": 79, "raman_active": false, "kinetic_energy": "O 92%", "motion": "stretches Pt–O"}, {"frequency_cm-1": 545, "symmetry": "Au", "relative_intensity": null, "raman_active": false, "kinetic_energy": "O 100%"}, {"frequency_cm-1": 552, "symmetry": "B3g", "relative_intensity": null, "raman_active": true, "kinetic_energy": "O 99%"}, {"frequency_cm-1": 596, "symmetry": "Ag", "relative_intensity": null, "raman_active": true, "kinetic_energy": "O 100%", "motion": "stretches Pt–O"}, {"frequency_cm-1": 606, "symmetry": "B3g", "relative_intensity": null, "raman_active": true, "kinetic_energy": "O 100%", "motion": "stretches Pt–O"}]}, "structure": {"cell": {"a": 13.118, "b": 5.709, "c": 5.706}, "sites": [["La", "8d", 0.3454, 0, 0], ["Pt", "4a", 0, 0, 0], ["O", "8e", 0.25, 0.2427, 0.25], ["O", "8f", 0, 0.1941, 0.6941]], "relaxed_in": "r²SCAN", "starting_structure": "a calculated one from the Alexandria database"}, "ground_state": {"method": "r²SCAN", "program": "dft", "energy_above_hull_meV_per_atom": 36, "magnetic_order": "none"}, "notes_on_the_results": {"notes": ["The second strongest line, at 319 cm⁻¹, is 97% as strong as the strongest, so a small error could make them change places.", "The Born charges, as means over directions and each element's atoms, are 4.29 for La, 1.23 for Pt and −2.45 for O. A line's dipole needn't follow from the mean Born charges, since their principal values run from −0.84 to 2.27 for Pt and from −3.82 to −1.10 for O.", "The remaining notes are on the crystal's structure and ground state.", "Learned potentials relaxed some other structures of this formula and put them higher, and DFT didn't calculate them, so one may still be lower.", "In our tests on compounds of Rh, Ir, Pd, Pt or Au with oxygen or a halogen, so narrow a gap in r²SCAN was typically 45 to 65% narrower than HSE06's, which may itself be too wide."]}, "run_times": {"this_property": ["r²SCAN DFPT Γ-point phonons, permittivity and Born charges with their ground state (14 atoms, 120 k-points, 8×8×8 k-mesh for the density and further k-points of its own for the field's response): 3.8 min on 4 vCPUs (AMD EPYC 9R45)."]}}